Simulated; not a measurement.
{"step": "CH3CH* → CH3C* + H*", "face": "β-Mo₂N(001)", "about": "Part of a network of reactions for the thermal atomic layer deposition of Mo2N on itself. The slab was cut from the crystal at rev-vdW-DF2's lattice (a = 4.244, c = 7.987 Å), and is 10.3 Å thick, with its lowest 67% of atoms held and Mo and N outermost. In rev-vdW-DF2 it had the lowest surface energy of 12 endings with the film's own formula, of 8 low-index faces that aren't polar, each in its smallest cell. In rev-vdW-DF2's tests of this slab with Cl, CO and an adatom, a finer k-mesh than the energies' moved an energy of adsorption by up to 0.03 eV (1.3%), a wider cell (where the site was the same) by 0.01 eV (0.4%), and more held layers by 0.01 eV (0.6%), where the percentages are of those energies' mean size. In rev-vdW-DF2 3.5% of the bulk crystal's phonon modes are imaginary, down to 125i cm⁻¹, so it may distort, though this slab didn't. By that functional's static energies this ending would take up more N wherever the film is stable, so a lone fragment here binds to a face that would probably be partly covered. Vibrations are taken on a rigid slab, so by the reduced mass the stretch of a bond to one of its N, other than H's, can be a quarter or more too low. The film is taken to be this form of the crystal, though it may grow in another, or be amorphous.", "method": "Plane-wave PAW DFT in our DFT code. rev-vdW-DF2 made the structures and vibrations, from starts that learned potentials proposed, and r²SCAN+rVV10, optB88-vdW and RPBE are single points on those structures. optB88-vdW is close kin to rev-vdW-DF2, so their agreement shows little, and RPBE has no dispersion, so it binds large fragments too weakly. A star marks what is adsorbed. Each fragment is alone in its cell on a clean face, where a film that grows is crowded and rough. Energies are electronic, with no zero-point energy unless they say so. The slab is Mo72N36, with its lowest 72 atoms held, in a cell of 1.08 nm² by 27.5 Å, with a dipole correction. Its k-mesh is 2×2 shifted for structures and 3×3 shifted for energies, which are extrapolated from a Gaussian smearing of 0.2 eV. Each energy had a search for lower electronic states. rev-vdW-DF2's also tested for a magnet, and the other methods have spin only where it found one. Wavenumbers are with the slab held still, so by the reduced mass the stretch of a bond to one of its atoms is too low, by up to about half where that atom is much the lighter. Reactants and products are each at their lowest found, and apart, from runs that aren't among those timed here. Atoms count as bonded within 1.22 times the sum of their covalent radii plus 0.1 Å, and hollows of different stacking aren't told apart.", "search": "The learned potential PET-MAD began 18 scans and 40 guesses with the bonds half made, and refined the lowest, which it also tried at 24 other places. Another learned potential climbed from 32 copies of the lowest tops. DFT tried 3 of the lowest paths, and a lower one may exist. Moves between sites and conformers are taken to be faster than the step. One calculator jumped between all these structures, which is the likely cause of any warning on its trajectory's energy.", "known_errors": ["Against 15 barriers of small molecules on Ru, Rh, Ir and NiAl, derived from measurements (three are those of functionals that match molecular beams, one of them RPBE), the mean absolute error was 0.41 eV (46% of the mean size) in rev-vdW-DF2, 0.50 (55%) in r²SCAN+rVV10, 0.35 (39%) in optB88-vdW and 0.16 (18%) in RPBE. On average rev-vdW-DF2 put the 7 from the gas 0.56 eV (77%) too low, the 5 splittings on the surface 0.29 eV (31%) too low and the 3 recombinations 0.28 eV (22%) too high. In rev-vdW-DF2, 29 differences between them of over 0.2 eV (0.87 on average) were 58% off, and 86% had the right sign. So rev-vdW-DF2 missed our pass mark (0.2 eV and 25%, with differences under 50% off and 85% right in sign). RPBE met it. Trends between faces are barely tested. No measured case had a halogen, a precursor or a large ligand, or was on Mo or a silicide.", "A random 162 steps were searched again on PET-MAD alone, about three times as hard and from another seed. In rev-vdW-DF2 its top was over 0.1 eV lower (about 14% of a typical barrier) in 24, and that much higher in 11. Only 10 of the lower ones were converged saddles that lead to the products, and those were at most 0.5 eV lower.", "As a test of the program alone, VASP made r²SCAN+rVV10 single points on the same structures for 1099 steps of smaller fragments without spin. Its barriers differed from our DFT code's by a mean 0.004 eV (0.6% of their mean size), and by at most 0.03."], "outcome": "The top is a saddle that was converged on DFT's forces, with a negative curvature along its mode. DFT relaxations from its two sides gave the structures before and after it. Those could stop at 0.05 eV/Å, so either may be a shelf and no true minimum.", "top_above_the_reactants_eV": {"rev-vdW-DF2": 0.03, "r²SCAN+rVV10": 0.03, "optB88-vdW": 0.05, "RPBE": 0.04, "range": "0.02 eV, of values near zero (0.02 eV without RPBE)"}, "reaction_energy_eV": {"rev-vdW-DF2": -0.64, "r²SCAN+rVV10": -0.61, "optB88-vdW": -0.57, "RPBE": -0.54, "range": "0.10 eV, 17% of their mean size (0.07 eV without RPBE)", "signs": "agree"}, "rates": {"about": "By transition-state theory, at kT/h over the highest in free energy of the top and the two sides, with no tunnelling, diffusion or count of equivalent paths. Where two fragments meet, a constant is per site, and is to be multiplied by both coverages. The adsorbate's atoms vibrate harmonically on a rigid slab, with imaginary modes and those under 50 cm⁻¹ raised to that, which understates the entropy of what is loosely bound.", "°C": [200, 300, 400], "forward": {"rev-vdW-DF2_zero_point_change_to_the_top_eV": -0.07, "rev-vdW-DF2_prefactor_over_the_top_at_300_°C_per_s": "6.6e+12", "log10_rate_constant_per_s": {"rev-vdW-DF2": [13.0, 13.1, 13.1], "r²SCAN+rVV10": [13.0, 13.1, 13.1], "optB88-vdW": [13.0, 13.0, 13.0], "RPBE": [13.0, 13.1, 13.1], "range": [0.0, 0.1, 0.1], "range_without_RPBE": [0.0, 0.1, 0.1]}}, "backward": {"rev-vdW-DF2_zero_point_change_to_the_top_eV": 0.04, "rev-vdW-DF2_prefactor_over_the_top_at_300_°C_per_s": "1.0e+13", "log10_rate_constant_per_s": {"rev-vdW-DF2": [5.3, 6.7, 7.7], "r²SCAN+rVV10": [5.5, 6.9, 7.9], "optB88-vdW": [5.9, 7.2, 8.1], "RPBE": [6.3, 7.5, 8.4], "range": [1.0, 0.8, 0.7], "range_without_RPBE": [0.6, 0.5, 0.4]}}}, "in_rev-vdW-DF2": {"apart": {"CH3CH*": "C to 4 Mo; H to 1 Mo (×2)", "CH3C*": "C to 4 Mo; C to 1 Mo; H to 1 Mo", "H*": "H to 4 Mo"}, "along_the_path": {"before": {"eV_against_the_top_on_the_structures_mesh": -0.03, "parting_C1–H2_Å": 1.23, "bonded": "C to 4 Mo; H to 1 Mo (×2)"}, "top": {"eV_against_the_top_on_the_structures_mesh": 0.0, "parting_C1–H2_Å": 1.43, "bonded": "C to 4 Mo; H to 1 Mo"}, "after": {"eV_against_the_top_on_the_structures_mesh": -0.53, "parting_C1–H2_Å": 2.56, "bonded": "C to 4 Mo; H to 1 Mo (×2); C to 1 Mo"}}, "at_the_top": {"bonds_to_the_slab_Å": {"C1–Mo(s)": [2.22, 2.26, 2.26, 2.39], "H2–Mo(s)": [1.8]}, "own_bonds_Å": {"C1–C3": 1.53, "C3–H4": 1.1, "C3–H5": 1.1, "C3–H6": 1.14}, "bader_charge_e": -0.88, "bader_charges_e": {"C1": -0.75, "H2": -0.13, "C3": 0.0, "H4": 0.02, "H5": 0.02, "H6": -0.05}, "work_function_eV": {"clean": 4.15, "with_it": 3.86}, "d_band_centre_of_the_bonded_atoms_when_clean_eV": -0.3, "largest_move_of_a_slab_atom_Å": 0.16, "wavenumbers_cm-1": "616i 151 157 293 353 384 509 750 967 970 1023 1331 1382 1454 1679 2557 2911 2962", "structure_Å": "C1 0.00 0.00 0.85; H2 -0.93 -0.91 1.44; C3 0.58 0.58 2.13; H4 -0.15 1.12 2.76; H5 1.11 -0.16 2.76; H6 1.38 1.37 1.92; Mo(s) -1.37 -1.36 -0.25; Mo(s) 1.50 1.49 -0.27; Mo(s) -1.34 1.44 -0.26; Mo(s) 1.43 -1.35 -0.26"}}, "run_times": ["a search for a fragment's poses with the learned potential PET-MAD (114 atoms): 183 s on 16 vCPUs (AMD EPYC).", "a search for a step's saddles with the learned potential PET-MAD (114 atoms): 876 s on 16 vCPUs (Intel Xeon).", "rev-vdW-DF2 search for a saddle and its ends in our DFT code, with the learned potential PET-MAD choosing the steps, 2 runs (114 atoms): 372 to 1,262 s each on 16 vCPUs (AMD EPYC, Intel Xeon).", "rev-vdW-DF2 relaxation of a slab in our DFT code (108 atoms): 56 s on 16 vCPUs (AMD EPYC).", "rev-vdW-DF2 single point on a slab in our DFT code, with a search for lower electronic states, 3 runs (108 to 114 atoms): 31 to 1,487 s each on 16 vCPUs (AMD EPYC, Intel Xeon).", "r²SCAN+rVV10 single point on a slab in our DFT code, with a search for lower electronic states, 2 runs (108 to 114 atoms): 227 to 442 s each on 16 vCPUs (AMD EPYC, Intel Xeon).", "optB88-vdW single point on a slab in our DFT code, with a search for lower electronic states, 2 runs (108 to 114 atoms): 95 to 269 s each on 16 vCPUs (Intel Xeon).", "RPBE single point on a slab in our DFT code, with a search for lower electronic states, 2 runs (108 to 114 atoms): 50 to 122 s each on 16 vCPUs (AMD EPYC, Intel Xeon).", "searches for saddles and their ends with a learned potential, and not DFT (114 atoms): 19 s on one shared H100.", "rev-vdW-DF2 force constants of an adsorbate by finite differences in our DFT code (114 atoms): 922 s on 16 vCPUs (AMD EPYC)."]}